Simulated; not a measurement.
{"formula": "Fe2Sb3Te", "space_group": "Pm", "property": "magnetic moments under pressure", "method": {"name": "r²SCAN, from cells of slightly less and more volume with the shape and atoms relaxed, at 0 K", "program": "dft", "known_error": "In our tests of r²SCAN on three strongly magnetic metals, the net moment's fall with pressure was within 12% of the measured one in two of them, but three times too small in YFe₂, and in 29 crystals whose d ln m/d ln V was 1 or more, another meta-GGA found no magnetic order in half, and typically differed by a factor of two in the rest."}, "notes": ["The values leave out spin–orbit coupling.", "The remaining notes are on the crystal's structure and ground state.", "r²SCAN can give a metal moments that are too large, or that the real one lacks, and can choose the wrong order.", "r²SCAN puts the magnetic metals Cr, Fe and Co too low in energy beside many of their compounds, so this crystal's energy above the hull may be too high."], "values": {"log_moment_slope_with_log_volume": 3.49, "hydrostatic_bulk_modulus_GPa": 62.3}, "structure": {"cell": {"a": 5.578, "b": 3.491, "c": 6.497, "beta": 90.58}, "sites": [["Fe", "1a", 0, 0, 0], ["Fe", "1b", 0.4942, 0.5, 0.496], ["Sb", "1a", 0.1937, 0, 0.6414], ["Sb", "1a", 0.7994, 0, 0.3553], ["Sb", "1b", 0.704, 0.5, 0.8483], ["Te", "1b", 0.3011, 0.5, 0.1377]], "relaxed_in": "r²SCAN", "starting_structure": "a calculated one from the Open Quantum Materials Database"}, "ground_state": {"method": "r²SCAN", "program": "dft", "energy_above_hull_meV_per_atom": 76, "magnetic_order": "ferrimagnetic"}, "notes_on_the_results": {"notes": ["With 2% less and more volume (steps of 0.02 in ln V), and the shape and atoms relaxed, in the same magnetic order, the pressure changes by +1.32 and −1.18 GPa, which is a bulk modulus of 62.3 GPa. Each 1% of volume changes a by 0.03%, b by 0.74% and c by 0.23%, and the angles too.", "The integral of the spin density's size, which is 0.67 μB per atom, changes by −6.76% when squeezed and by +7.18% when stretched, so d ln m/d ln V is 3.49. The net moment changes by −0.010 and +0.012 μB per formula unit."]}, "run_times": {"this_property": ["r²SCAN relaxation in a fixed cell, 9 runs (6 atoms, 672 k-points, spin-polarised): from 30 s (1 step) to 72 s (5 steps) on 16 vCPUs (AMD EPYC), summing to 8.2 min."]}}